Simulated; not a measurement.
{"subject": "Diffusion of one Ru adatom on Mo(110) with Cr in a quarter of its top layer", "series": ["Adatoms on Mo(110) with Cr in a quarter of its top layer, in which the adatom changes", "Ru adatoms on Mo(110), with a solute in a quarter of its top layer, in which the solute changes"], "substrate": "The cell has Cr₄Mo₆₀ and one adatom, in 10.84 × 10.84 Å at 109°, and is 22.1 Å high. It was cut from the bcc crystal (a = 3.130 Å in PBEsol), with close-packed rows along x, and its lowest 32 atoms are held. The added element's arrangement is a chosen model, p(2×2), and wasn't compared with others, such as mixed, clustered or misfitted ones. The clean slab was relaxed in each semilocal method, also from one random shake, which found nothing lower by over 0.02 eV. No other reconstruction was tried, whatever the real face does.", "method": {"PBEsol": "Plane-wave PAW in the DFT code, with a cutoff of 420 eV (the middle of a smooth one), 3 × 3 k-points centred on Γ, Gaussian smearing of 0.15 eV extrapolated to zero, and a dipole correction. Spin is collinear, with a free moment. Each site and saddle is converged to 0.03 eV/Å on DFT's own forces, and each saddle's DFT curvature along its path is negative or nearly zero, unless a doubt says otherwise. Forces had an SCF tolerance of 1e-6 eV an atom, which is looser than the default. Each energy had the default, and the program's search for lower electronic states. In a magnetic slab that search keeps the order of the slab's moments.", "r²SCAN+rVV10": "Converged in the same way at its own lattice constant (+0.4%), with a cutoff of 510 eV. Its points began at PBEsol's, and it had no search of its own for other sites or paths.", "RPBE": "Converged in the same way at its own lattice constant (+1.4%), with a cutoff of 420 eV. Its points began at PBEsol's, and it had no search of its own for other sites or paths.", "search": "The learned potential PET-OMat-S v1.0.0 and then PET-OMAD-S v1.0.0, corrected to this case's 38 PBEsol points, proposed the structures. From 13 unlike places it found 2 sites and traced 5 paths between sites, and 3 exchanges with one surface atom, of which DFT followed the lowest if it came within about 0.6 eV of the hops. Every energy here is DFT's, but which sites a saddle joins, and the stability of each point in other directions, rest on that corrected potential.", "left_out": "The energies have no zero-point or thermal part, and no spin–orbit coupling. The cell is neutral, and the surface has no defects but those named."}, "known_errors": ["No measurement on a strained, capped, alloyed or partly covered metal was compared. Against 87 measured barriers on flat faces, mostly of metals, r²SCAN+rVV10's median error is 26% (0.08 eV), more often too high than too low, which misses our mark of 20%. Between cases that share an adatom or a substrate and differ by over 0.1 eV, it has the right order in 169 of 186 pairs, with a mean error of 47% of the mean difference. The measurements have errors too, and those of different laboratories sometimes differ severalfold. On the 67 that all three have, the median errors are 25% in r²SCAN+rVV10, 26% in PBEsol and 19% in RPBE.", "Against 26 measured adsorption energies of metal atoms, nearly all on metals, r²SCAN+rVV10's median error is 26% (0.53 eV; always guessing the measured median gives 15%), and it binds too strongly in 21. That misses our mark of 10%.", "A harder search from other starts, begun on another potential, was made for 24 random cases of this sort. It changed none of 31 barriers by over 0.03 eV, and 2 more had a value in only one of the searches. Rearranged structures are only met by chance, and it met one over 0.1 eV below the usual search's lowest in 1 of those cases. In one its lowest site was 1.6 eV (20%) higher.", "In 15 random cases on flat metals, two more layers with a finer k-mesh and more vacuum changed barriers by a mean of 0.01 eV (2% of their mean size) and at most 0.03 eV, and adsorption energies by a mean of 0.04 eV (1% or less of their mean size) and at most 0.14 eV. In 1 case the larger cell gave no barrier. In one more the two cells' lowest sites were unlike structures, 2.8 eV apart.", "In 11 random cases on flat metals, a wider cell changed barriers by a mean of 0.01 eV (3% of their mean size) and at most 0.07 eV, and adsorption energies by a mean of 0.04 eV (1% of their mean size) and at most 0.11 eV. In one more the two cells' lowest sites were unlike structures, 1.1 eV apart."], "meanings": "An adsorption energy is from the clean slab and the free atom, and is negative where the atom binds. A barrier for hopping is the highest saddle on the lowest route that was found from the adatom's lowest site to a copy of it, less that site's energy. A structure counts as rearranged, and not as a site, if an atom of the slab has left its place, or if the adatom lies over 2 Å below where it would touch the slab from above (by covalent radii). In an exchange the adatom takes a surface atom's place, and that atom becomes the adatom. Its barrier also counts from the lowest site.", "energies_eV": {"barrier for hopping, in the easiest direction": {"PBEsol": 1.118, "r²SCAN+rVV10": 0.674, "RPBE": 0.861}, "barrier for exchange with a surface atom": {"PBEsol": 1.65, "r²SCAN+rVV10": 2.127, "RPBE": 1.939}, "adsorption energy": {"PBEsol": -7.469, "r²SCAN+rVV10": -6.135, "RPBE": -5.893}}, "agreement_between_methods": ["The barrier for hopping spans 0.444 eV among these 3 methods, or 50% of their mean size.", "The adsorption energy spans 1.576 eV among these 3 methods, or 24% of their mean size.", "Of the easiest hop and exchange, the easiest hop is lower in PBEsol, r²SCAN+rVV10 and RPBE.", "They agree on the sign of each energy that more than one of them gives."], "rates_per_second": {"about": "At 25, 100, 250 and 400 °C, for crossing one copy of that saddle from the site that its barrier counts from, by transition-state theory with no tunnelling or recrossing. Every method takes PBEsol's prefactors, which treat the adatom alone, on a held slab, as a quantum harmonic oscillator. The prefactors haven't been checked against measurements, and an error of 0.1 eV in a barrier changes a rate 49-fold at 25 °C and 5.6-fold at 400 °C.", "hopping, in the easiest direction": {"prefactor": "2.1e12, 2.1e12, 2.1e12, 2.1e12 (from vibrations of 2.4, 3.3 and 6.5 THz at the site, and 3.7 and 6.8 THz across the saddle)", "PBEsol": "2.6e-7, 1.6e-3, 3.5e1, 8.8e3", "r²SCAN+rVV10": "8.3e0, 1.6e3, 6.6e5, 1.8e7", "RPBE": "5.7e-3, 4.8e0, 1.0e4, 7.4e5", "fastest_over_slowest": "3.2e7, 9.9e5, 1.9e4, 2.1e3"}, "exchange with a surface atom": {"prefactor": "2.1e12, 2.1e12, 2.1e12, 2.1e12 (assumed to be that for hopping in the easiest direction, so these rates may be tenfold off or more)", "PBEsol": "2.6e-16, 1.1e-10, 2.6e-4, 9.1e-1", "r²SCAN+rVV10": "2.3e-24, 3.8e-17, 6.6e-9, 2.4e-4", "RPBE": "3.4e-21, 1.3e-14, 4.3e-7, 6.2e-3", "fastest_over_slowest": "1.2e8, 2.8e6, 3.9e4, 3.7e3"}}, "routes_in_PBEsol": {"barrier for hopping, in the easiest direction": "Routes of this height span the whole plane. On the corrected potential one of them has 2 moves, of 2.2 and 3.2 Å, and advances by (-1.8, 5.1) Å.", "barrier for exchange with a surface atom": "On the corrected potential the Mo atom that is pushed out ends 4.2 Å from where the adatom was."}, "sites_and_saddles_in_PBEsol": {"lowest site": {"place": "0.3 Å from a long bridge (the lattice's own site)", "nearest_neighbours_A": "1 Cr at 2.16, 1 Mo at 2.49, 1 Mo at 2.70, 1 Mo at 2.71", "height_over_the_clean_slab's_outermost_atom_A": 1.6, "most_displaced_atom_of_the_slab": "Cr, by 0.11 Å", "adatom's_Bader_charge_e": -0.58, "adatom's_Hirshfeld_moment_muB_along_the_top_layer's": 0.0, "change_in_the_work_function_eV": -0.19, "atoms_around_the_adatom_A": "Ru 0.00 0.00 0.00; Cr 0.78 1.10 -1.69; Mo -1.12 -1.59 -1.55; Mo -1.99 0.98 -1.54; Mo 1.59 -1.55 -1.54; Mo -0.18 -0.26 -3.70; Mo -0.17 3.56 -1.58; Mo 3.42 1.02 -1.58"}, "saddle of the hop": {"energy_over_the_lowest_site_eV": 1.118, "place": "a short bridge", "nearest_neighbours_A": "1 Mo at 2.29, 1 Mo at 2.31", "height_over_the_clean_slab's_outermost_atom_A": 1.79, "most_displaced_atom_of_the_slab": "Mo, by 0.14 Å", "adatom's_Bader_charge_e": -0.5, "adatom's_Hirshfeld_moment_muB_along_the_top_layer's": 0.07, "change_in_the_work_function_eV": -0.18, "adatom's_rough_share_of_the_motion_along_the_path": 0.94, "atoms_around_the_adatom_A": "Ru 0.00 0.00 0.00; Mo 1.48 -0.04 -1.76; Mo -1.46 -0.07 -1.79; Mo -0.39 -2.55 -1.72; Cr 0.45 2.47 -1.85; Mo -2.26 2.49 -1.75; Cr 2.33 -2.61 -1.92; Mo -0.42 1.23 -3.89; Mo 0.46 -1.32 -3.88"}, "saddle of the exchange": {"energy_over_the_lowest_site_eV": 1.65, "nearest_neighbours_A": "1 Cr at 2.11, 1 Mo at 2.32, 1 Mo at 2.48", "height_over_the_clean_slab's_outermost_atom_A": 0.49, "most_displaced_atom_of_the_slab": "Cr, by 0.83 Å", "adatom's_Bader_charge_e": -0.73, "adatom's_Hirshfeld_moment_muB_along_the_top_layer's": 0.0, "change_in_the_work_function_eV": 0.14, "adatom's_rough_share_of_the_motion_along_the_path": 0.62, "atoms_around_the_adatom_A": "Ru 0.00 0.00 0.00; Cr 0.02 2.05 -0.50; Mo 1.20 -1.97 -0.20; Mo -1.95 -1.45 -0.48; Mo -0.91 -0.03 -2.55; Mo -2.68 1.24 -0.47; Mo 1.76 -0.05 -2.46; Mo 2.76 1.23 -0.45; Mo 0.00 -2.61 -2.57; Mo 0.93 2.55 -2.66; Mo 3.68 -1.33 -0.47; Mo -1.81 2.53 -2.59; Mo -0.93 -3.94 -0.49; Mo -1.00 4.01 -0.39"}, "end of the exchange": {"nearest_neighbours_A": "1 Mo at 2.58, 1 Mo at 2.62, 1 Mo at 2.65, 1 Mo at 2.68, 1 Cr at 2.71, 1 Mo at 2.73, 1 Cr at 2.77, 1 Mo at 3.03, 1 Mo at 3.06, 1 Mo at 3.07", "height_over_the_clean_slab's_outermost_atom_A": -0.01, "most_displaced_atom_of_the_slab": "Mo, by 2.57 Å, with its neighbours 1 Cr at 2.16, 1 Mo at 2.47, 1 Ru at 2.58 Å", "place": "in the place of the atom that it pushed out", "adatom's_Bader_charge_e": -0.72, "adatom's_Hirshfeld_moment_muB_along_the_top_layer's": -0.01, "change_in_the_work_function_eV": -0.33, "atoms_around_the_adatom_A": "Ru 0.00 0.00 0.00; Mo 1.44 -1.40 1.61; Mo -0.88 -1.30 -2.10; Mo 0.95 1.31 -2.10; Mo -2.68 0.04 0.01; Cr -0.91 2.56 -0.14; Mo 2.73 -0.01 0.04; Cr 0.94 -2.60 -0.11; Mo -1.78 1.29 -2.09; Mo -1.75 -2.51 0.02; Mo 1.82 -1.26 -2.12; Mo 1.82 2.54 0.01"}, "other site 1": {"energy_over_the_lowest_site_eV": 0.326, "place": "0.3 Å from a threefold site", "nearest_neighbours_A": "2 Mo at 2.35, 1 Cr at 2.53", "height_over_the_clean_slab's_outermost_atom_A": 1.69, "most_displaced_atom_of_the_slab": "Cr, by 0.10 Å", "adatom's_Bader_charge_e": -0.57, "adatom's_Hirshfeld_moment_muB_along_the_top_layer's": 0.0, "change_in_the_work_function_eV": -0.2, "atoms_around_the_adatom_A": "Ru 0.00 0.00 0.00; Mo 0.62 1.55 -1.66; Mo -1.26 -1.10 -1.66; Cr 1.50 -1.06 -1.74; Mo -2.10 1.49 -1.63; Mo -0.32 0.23 -3.80; Mo -0.33 -3.62 -1.69; Mo 3.30 1.52 -1.69"}}, "clean_surface": {"work_function_eV": {"PBEsol": 4.64, "r²SCAN+rVV10": 4.68, "RPBE": 4.37}, "top_layer's_d_band_centre_from_the_Fermi_level_eV": {"PBEsol": {"Cr": -0.12, "Mo": -0.21}}, "largest_Hirshfeld_moment_of_an_atom_muB": {"PBEsol": 0.27, "r²SCAN+rVV10": 2.95, "RPBE": 2.01}}, "free_atom": {"moment_muB": {"PBEsol": 4.0, "r²SCAN+rVV10": 4.0, "RPBE": 4.0}}, "run_times": ["r²SCAN+rVV10 relaxation of a bulk metal in the DFT code (1 atoms): 9 s on 8 vCPUs (AMD EPYC).", "r²SCAN+rVV10 relaxation of a clean slab (64 atoms): 435 s on 16 vCPUs (AMD EPYC).", "PBEsol relaxation of a bulk metal in the DFT code (1 atoms): 7 s on 8 vCPUs (AMD EPYC).", "PBEsol relaxation of a clean slab, 2 runs (64 atoms): 181 to 581 s each on 16 vCPUs (AMD EPYC, Intel Xeon).", "search for sites and paths on the learned potential PET-OMat-S v1.0.0 (65 atoms): 191 s on 8 vCPUs (Intel Xeon).", "PBEsol single points that steer the search in the DFT code, 10 runs (65 atoms): 138 to 1,611 s each on 16 vCPUs (AMD EPYC, AMD EPYC 9755, AMD EPYC 9R45, Intel Xeon).", "search for sites and paths on the learned potential PET-OMAD-S v1.0.0, corrected to the DFT points so far, 5 runs (65 atoms): 160 to 401 s each on 8 vCPUs (AMD EPYC, Intel Xeon).", "PBEsol points that settle a minimum, and its search for lower states, in the DFT code, 3 runs (65 atoms): 630 to 1,718 s each on 16 vCPUs (AMD EPYC, AMD EPYC 9755, Intel Xeon).", "PBEsol points that settle a saddle, and its search for lower states, in the DFT code, 3 runs (65 atoms): 683 to 1,961 s each on 16 vCPUs (AMD EPYC, AMD EPYC 9755, AMD EPYC 9R45).", "PBEsol single point of a clean slab, with the search for lower states, in the DFT code (64 atoms): 603 s on 16 vCPUs (AMD EPYC).", "PBEsol states of a free atom in the DFT code (1 atoms): 14 s on 8 vCPUs (AMD EPYC).", "PBEsol single points for the adatom's vibrations in the DFT code, 2 runs (65 atoms): 197 to 323 s each on 16 vCPUs (AMD EPYC, Intel Xeon).", "r²SCAN+rVV10 single point of a clean slab, with the search for lower states, in the DFT code (64 atoms): 565 s on 16 vCPUs (AMD EPYC).", "r²SCAN+rVV10 states of a free atom in the DFT code (1 atoms): 43 s on 8 vCPUs (AMD EPYC).", "r²SCAN+rVV10 points that settle a minimum, and its search for lower states, in the DFT code (65 atoms): 2,859 s on 16 vCPUs (Intel Xeon).", "r²SCAN+rVV10 points that settle a saddle, and its search for lower states, in the DFT code, 2 runs (65 atoms): 1,848 to 2,189 s each on 16 vCPUs (AMD EPYC, Intel Xeon).", "RPBE relaxation of a bulk metal in the DFT code (1 atoms): 7 s on 8 vCPUs (AMD EPYC).", "RPBE relaxation of a clean slab, 2 runs (64 atoms): 87 to 231 s each on 16 vCPUs (AMD EPYC, Intel Xeon).", "RPBE single point of a clean slab, with the search for lower states, in the DFT code (64 atoms): 408 s on 16 vCPUs (Intel Xeon).", "RPBE states of a free atom in the DFT code (1 atoms): 16 s on 8 vCPUs (AMD EPYC).", "RPBE points that settle a minimum, and its search for lower states, in the DFT code (65 atoms): 702 s on 16 vCPUs (Intel Xeon).", "RPBE points that settle a saddle, and its search for lower states, in the DFT code, 2 runs (65 atoms): 712 to 2,503 s each on 16 vCPUs (Intel Xeon, Intel Xeon 6975P-C)."]}